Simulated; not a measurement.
{"formula": "Ba2AsTe4", "space_group": "P2_1/m", "property": "plasma frequency and Fermi velocity", "method": {"name": "r²SCAN+rVV10", "program": "The DFT code and BoltzTraP2 26.3.1", "known_error": "In our tests on 28 metals, its plasma frequencies missed the measured ones by 13% in the median and were mostly too high, most of all in the magnets Fe and FeSn, at 1.7 and 2.6 times the measured."}, "notes": ["BoltzTraP2 interpolated the bands from 320 irreducible k-points. The sums over the Fermi surface are at 300 K, without spin–orbit coupling. The plasma frequency is Drude's, unscreened. All electrons are taken to have one mean free path λ, which isn't calculated. Correlations that make electrons heavier are left out."], "caution": "Some of these results are doubtful; see the notes after them.", "values": {"plasma_frequency_eV": 2.75, "rms_fermi_velocity_1e5_m_per_s": 8.26, "resistivity_times_mean_free_path_1e-16_ohm_m2": 53.8, "lowest_plasma_frequency_eV": 0.34, "highest_plasma_frequency_eV": 4.72, "resistivity_times_mean_free_path_along_best_axis_1e-16_ohm_m2": 18.2, "resistivity_times_mean_free_path_along_worst_axis_1e-16_ohm_m2": null}, "structure": {"cell": {"a": 7.728, "b": 7.536, "c": 9.001, "beta": 105.63}, "sites": [["Ba", "2e", 0.2221, 0.25, 0.0434], ["Ba", "2e", 0.2886, 0.25, 0.5802], ["As", "2e", 0.7489, 0.25, 0.6819], ["Te", "2e", 0.6127, 0.25, 0.3495], ["Te", "2e", 0.6386, 0.25, 0.9565], ["Te", "4f", -0.0173, 0.5037, 0.7264]], "relaxed_in": "r²SCAN+rVV10", "starting_structure": "a calculated one from the Alexandria database"}, "ground_state": {"method": "r²SCAN+rVV10", "program": "dft", "energy_above_hull_meV_per_atom": 96, "magnetic_order": "none"}, "notes_on_the_results": {"notes": ["The plasma frequency is 4.72 eV along c, 0.51 normal to the bc plane and 0.34 along b, with a root mean square of 2.75. On their own k-mesh, these sums have 0.15 states per eV and atom at the Fermi level.", "The resistivity times λ is 18.2 × 10⁻¹⁶ Ω m² along c, 1500 normal to the bc plane and 3600 along b, with a harmonic mean of 53.8. A product of over 999 isn't given as a value, since it is only rough, and the k-mesh's noise can make it far too low.", "Its free electrons move almost only along one direction. Such a metal often opens a gap by a Peierls distortion, which needs a larger cell or less symmetry than the relaxation allows."]}, "run_times": {"this_property": ["r²SCAN+rVV10 single point with band energies, 5 runs (14 atoms, 96 k-points): from 24 s (bands at 48 k-points) to 95 s (bands at 320 k-points) on 16 vCPUs, summing to 4.8 min.", "BoltzTraP2, band interpolation and Boltzmann transport, 3 runs (14 atoms, 4 bands): from 2 s (48 irreducible k-points) to 2 s (320 irreducible k-points) on 4 vCPUs (Intel Xeon), summing to 6 s.", "Together these used 77 vCPU-minutes."]}}